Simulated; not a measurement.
{"material": "amorphous Sb₆Te₆₉S₂₅", "family": "selector and phase-change alloys", "design": {"base": "Te", "second": "Sb", "second_percent": 6, "third": "S", "third_percent": 25, "fourth": null, "fourth_percent": 0}, "nominal_atomic_percent": {"S": 25.0, "Sb": 6.0, "Te": 69.0}, "method": "One cell of this glass, which learned potentials quenched from the melt and DFT then relaxed. One cell's values scatter about the glass's. The melts were cooled under a load, which was chosen to bring six trial glasses near their measured densities. So fast a quench leaves more disorder than a real glass has, and the composition may really crystallise or unmix. VASP then calculated the cells in r²SCAN+rVV10 at one k-point, without spin. A cell counts as relaxed if no force is over 0.15 eV/Å. A learned potential proposes how the ions follow a strain or a field, and directions in which it slides are pinned. That can leave one cell's modulus a fifth too high. The moduli are Voigt's averages, an upper bound. Neighbours are counted within 0.4 Å of the sum of their covalent radii but not across four-membered rings, and their means are over the atoms. The mean bond length averages each kind of bond's median. The formation energy is from the elements' crystals and molecules, whose runs had their own cutoff and k-meshes, with no correction. The electrons' responses are plain r²SCAN's. The spectrum is of independent electrons on a finer mesh, with the empty bands raised by HSE06's shift. Tauc's line is fitted where α is 100,000 to 400,000 per cm. The index is at 1550 nm, from that spectrum alone. The index leaves out the defects' absorption, below the Tauc gap or under 0.25 eV in r²SCAN. A nearly gapless cell's index can be a fifth from the others'.", "check_against_measurements": {"summary": "Against measurements on chalcogenide films and glasses, this method's mean error, and its root-mean-square error in a change, were: density 3% low and 4% (32 cases, and 1 with no value); Young's modulus 14% low and 20% (32 cases); index 7% high and 11% (18 cases); dielectric constant κ 4% high and 24% (8 cases, and 2 with no value); Tauc gap 22% low and 29% (27 cases). Over amorphous materials of all sorts, they were 1% high and 2% for 50 bond lengths, and 1% high and 13% for 53 coordination numbers. Between like materials the Tauc gap did no better than predicting no change. There were too few cases to judge dielectric constant κ. No formation energy or thermal conductivity was compared.", "properties": {"density": {"bar": "met", "least_change_taken_as_resolved": "10%"}, "Young's modulus": {"bar": "missed, with an error in a change of 20%, against a bar of 13% and 44% for predicting no change", "least_change_taken_as_resolved": "22%"}, "refractive index": {"bar": "missed, with an error in a change of 11%, against a bar of 3.5% and 22% for predicting no change", "least_change_taken_as_resolved": "13%"}, "mean bond length": {"bar": "missed, with an error in a change of 2.7% among films, against a bar of 2% and 22% for predicting no change", "least_change_taken_as_resolved": "4%"}, "mean coordination number": {"bar": "missed, with an error in a change of 13% (15% among films), against a bar of 10% and 69% for predicting no change", "least_change_taken_as_resolved": "17%"}}, "failed": {"Tauc gap, between like materials": "an error in a change of 29%, against a bar of 9% and 24% for predicting no change"}}, "atoms_in_the_cell": {"S": 25, "Sb": 6, "Te": 69}, "density_g_per_cm3": 5.135, "youngs_modulus_gpa": 17.371, "mean_coordination": 2.28, "mean_bond_length_angstrom": 2.695, "formation_energy_ev_per_atom": 0.098, "bulk_modulus_gpa": 14.98, "shear_modulus_gpa": 6.647, "failures": [], "structure_from_the_learned_potential": {"cubic_cell_side_angstrom": 14.774, "positions_angstrom": {"S": [[11.95, 14.428, 13.158], [9.15, 0.315, 7.53], [3.642, 3.255, 1.891], [6.37, 4.525, 5.76], [0.023, 3.566, 1.972], [3.334, 3.985, 10.281], [3.253, 13.808, 8.168], [5.955, 0.675, 2.699], [0.068, 8.214, 10.321], [2.365, 5.559, 9.476], [13.612, 4.967, 6.879], [14.427, 14.199, 3.173], [1.192, 11.094, 7.449], [7.264, 0.123, 13.939], [4.518, 8.719, 8.633], [3.997, 0.904, 11.167], [0.504, 1.102, 10.317], [0.582, 8.032, 8.388], [14.31, 1.535, 6.752], [5.595, 10.356, 0.155], [2.281, 0.807, 3.93], [3.695, 14.624, 0.031], [2.024, 2.824, 13.728], [14.397, 4.369, 5.146], [9.164, 12.632, 4.026]], "Sb": [[2.635, 1.57, 9.233], [2.166, 0.598, 12.805], [13.526, 10.835, 8.123], [4.291, 2.067, 4.081], [1.736, 1.728, 1.435], [5.44, 1.519, 0.408]], "Te": [[2.133, 4.824, 5.134], [13.949, 7.847, 13.895], [5.086, 0.27, 6.994], [12.983, 13.766, 9.27], [14.413, 9.212, 1.504], [7.485, 10.878, 7.233], [7.748, 2.054, 6.391], [10.212, 8.064, 12.553], [6.229, 6.319, 11.284], [9.737, 13.612, 0.164], [9.017, 9.758, 1.7], [11.943, 5.355, 9.775], [3.544, 8.567, 14.228], [14.266, 3.14, 8.568], [9.263, 4.574, 8.433], [13.403, 1.154, 14.314], [1.371, 11.602, 10.751], [7.678, 9.437, 13.605], [12.057, 14.131, 2.975], [3.919, 8.655, 11.187], [4.28, 10.511, 6.019], [6.961, 13.68, 10.155], [10.113, 2.886, 0.25], [10.536, 7.254, 1.294], [6.668, 8.563, 5.502], [3.28, 8.187, 2.934], [1.594, 6.435, 13.793], [8.412, 4.496, 11.574], [2.427, 11.647, 13.272], [2.543, 11.826, 2.22], [14.041, 7.045, 3.222], [4.962, 6.173, 4.272], [0.259, 11.892, 3.908], [12.107, 1.375, 5.771], [13.117, 3.147, 12.392], [11.835, 4.879, 14.199], [12.927, 8.331, 6.77], [11.817, 11.978, 1.192], [10.98, 9.726, 5.205], [5.165, 6.389, 0.33], [7.781, 4.164, 14.367], [14.354, 5.946, 11.22], [1.559, 13.23, 6.361], [8.526, 7.387, 8.749], [8.964, 5.8, 2.958], [1.928, 9.208, 5.154], [10.771, 1.798, 8.678], [11.101, 8.077, 9.779], [9.237, 7.103, 5.426], [11.779, 10.508, 12.489], [0.04, 12.171, 14.688], [13.789, 12.892, 11.942], [3.673, 6.708, 7.647], [9.675, 12.115, 11.456], [6.297, 10.152, 11.222], [6.194, 13.039, 12.763], [4.42, 4.786, 12.827], [7.19, 1.676, 10.572], [6.173, 5.202, 8.124], [10.639, 12.23, 8.856], [4.512, 12.513, 3.974], [9.824, 1.432, 11.315], [7.293, 13.184, 5.739], [1.457, 5.46, 2.387], [12.371, 12.186, 5.917], [8.931, 2.061, 3.837], [11.07, 3.706, 4.376], [6.256, 9.247, 2.342], [7.868, 12.536, 2.01]]}}, "structure_relaxed_by_dft": {"cubic_cell_side_angstrom": 14.952, "positions_angstrom": {"S": [[12.101, 14.62, 12.997], [9.274, 0.333, 7.919], [3.75, 3.097, 1.859], [6.418, 4.436, 5.887], [0.186, 3.406, 2.025], [3.031, 4.388, 10.401], [3.109, 14.368, 7.911], [6.103, 0.62, 3.117], [0.105, 8.61, 10.496], [2.225, 5.928, 9.352], [13.956, 5.124, 6.866], [14.437, 14.393, 3.244], [1.357, 11.616, 7.422], [7.438, 14.899, 14.217], [4.932, 8.526, 8.715], [3.955, 1.324, 11.054], [0.609, 1.334, 10.637], [0.791, 8.706, 8.571], [14.517, 1.619, 7.063], [5.558, 10.407, 0.112], [2.376, 0.78, 4.211], [3.88, 14.873, 0.182], [1.754, 2.613, 13.893], [14.677, 4.234, 5.234], [9.287, 12.931, 3.959]], "Sb": [[2.467, 2.187, 9.256], [2.06, 0.577, 12.544], [14.073, 10.67, 8.071], [4.427, 1.995, 4.464], [1.931, 1.523, 1.247], [5.567, 1.51, 0.836]], "Te": [[2.176, 4.827, 5.164], [14.272, 7.854, 13.937], [5.174, 0.508, 7.043], [13.303, 13.681, 9.287], [14.654, 9.057, 1.504], [7.384, 11.018, 7.046], [7.966, 2.026, 6.642], [10.282, 8.302, 12.586], [6.155, 5.941, 11.635], [9.779, 13.747, 0.009], [9.135, 9.806, 1.737], [11.915, 5.802, 9.779], [3.647, 8.584, 14.291], [14.326, 3.381, 8.685], [9.096, 4.658, 8.759], [13.744, 1.126, 13.932], [1.622, 11.807, 10.793], [7.872, 9.446, 13.689], [12.222, 14.477, 2.293], [4.189, 8.358, 11.272], [4.264, 10.553, 6.153], [7.032, 13.884, 10.426], [10.466, 3.111, 0.599], [10.978, 7.378, 1.793], [6.578, 8.512, 5.403], [3.264, 8.234, 2.938], [1.7, 6.377, 13.803], [8.774, 4.556, 12.007], [2.714, 11.663, 13.313], [2.329, 12.301, 2.051], [14.069, 6.828, 3.04], [4.939, 6.273, 4.294], [0.098, 12.032, 3.761], [12.291, 1.198, 6.2], [13.021, 3.38, 12.46], [12.199, 5.052, 14.582], [12.426, 8.314, 6.812], [12.093, 12.1, 0.899], [10.977, 10.042, 5.27], [5.295, 6.501, 0.567], [8.119, 4.28, 14.768], [14.427, 6.298, 11.064], [1.631, 13.686, 6.057], [7.854, 7.207, 8.959], [9.368, 5.696, 3.239], [1.849, 9.312, 5.094], [10.958, 1.732, 9.009], [11.064, 8.387, 9.465], [9.05, 7.095, 5.623], [11.877, 10.629, 12.686], [0.327, 11.968, 14.778], [14.118, 13.063, 11.897], [3.723, 6.79, 7.552], [9.907, 12.33, 11.534], [6.353, 10.126, 11.397], [6.235, 13.219, 13.05], [4.577, 4.645, 13.574], [6.96, 1.617, 10.911], [6.164, 4.922, 8.187], [10.903, 12.234, 8.938], [4.028, 12.756, 4.526], [9.678, 1.762, 11.662], [7.504, 13.341, 5.61], [1.492, 5.326, 2.377], [12.596, 12.253, 5.941], [9.224, 1.987, 4.171], [11.336, 3.615, 4.835], [6.216, 9.475, 2.291], [8.03, 12.575, 1.921]]}}, "run_times": ["melt and quench on a learned NEP in LAMMPS, and an anneal on PET-MAD-S 1.6, 6 runs (100 atoms): 901 to 1,038 s each on 4 vCPUs (AMD EPYC).", "r²SCAN+rVV10 relaxation in VASP, 6 runs (100 atoms): 1,234 to 3,243 s each on 16 vCPUs (AMD EPYC, Intel Xeon).", "r²SCAN response to a field in VASP, with no result, 3 runs: 129 to 164 s each on 16 vCPUs (AMD EPYC, Intel Xeon).", "r²SCAN+rVV10 elastic constants in VASP, 6 runs (100 atoms): 1,456 to 2,200 s each on 16 vCPUs (AMD EPYC, Intel Xeon).", "HSE06 levels in VASP, 4 runs (100 atoms): 191 to 261 s each on 16 vCPUs (AMD EPYC).", "r²SCAN optical spectrum in VASP, 4 runs (100 atoms): 446 to 1,204 s each on 16 vCPUs (AMD EPYC, Intel Xeon).", "r²SCAN response to a field in VASP (100 atoms): 4,416 s on 16 vCPUs (AMD EPYC).", "r²SCAN+rVV10 force constants in VASP (100 atoms): 722 s on 16 vCPUs (Intel Xeon)."]}